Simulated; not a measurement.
{"formula": "PbCoOsO6", "space_group": "P312", "property": "Bader charges", "method": {"name": "r²SCAN+U (U = 2.3 eV on Co), with Bader's analysis of the density", "program": "our DFT code", "known_error": "In our tests on over 100 crystals, our DFT code's and VASP's mean charges of an element differed by 0.01 e in the median, and by about 0.3 e at most, in perchlorates, where our DFT code's match a calculation with all the electrons."}, "notes": ["A Bader charge is not an oxidation state: in a salt it's usually smaller, and in an alloy it also counts how the atoms share the space.", "Our own script averages the atoms' charges, and gives any maximum of the density on a bond between two like atoms of a non-metal or metalloid to those atoms.", "The values leave out spin–orbit coupling.", "The remaining notes are on the crystal's structure and ground state.", "The ground state's two gaps alone don't show whether spin–orbit coupling has inverted the bands.", "With spin–orbit coupling a gap in r²SCAN+U is usually too narrow, unless the bands are inverted, so it needn't be nearer the real one than the gap without.", "The magnetic orders were compared without spin–orbit coupling, which is strong on Os, and can change which is lowest.", "r²SCAN+U can choose the wrong magnetic order, or give one to a crystal that really has none."], "caution": "The crystal's structure or ground state is in some doubt; see the notes after the results.", "structure": {"cell": {"a": 5.066, "c": 5.149}, "sites": [["Pb", "1a", 0, 0, 0], ["Co", "1d", "1/3", "2/3", 0.5], ["Os", "1f", "2/3", "1/3", 0.5], ["O", "6l", 0.0003, 0.3871, 0.7032]], "relaxed_in": "r²SCAN+U (U = 2.3 eV on Co)", "starting_structure": "a calculated one from the Alexandria database"}, "values": {"mean_charges_e": {"Pb": 1.63, "Co": 1.55, "Os": 2.67, "O": -0.98}, "mean_basin_volumes_Å3": {"Pb": 20.3, "Co": 7.1, "Os": 9.8, "O": 12.9}}, "ground_state": {"method": "r²SCAN+U", "program": "our DFT code", "energy_above_hull_meV_per_atom": 31, "magnetic_order": "antiferromagnetic"}, "notes_on_the_results": {"notes": ["The remaining notes are on the crystal's structure and ground state.", "The crystal has moments on Os, which has no U, and in our tests on such compounds so narrow a gap in r²SCAN+U was typically a seventh of HSE06's."]}, "run_times": {"this_property": ["Our DFT code, r²SCAN+U single point with Bader charges (18 atoms, 256 k-points, spin-polarised): 28 s on 16 vCPUs (Intel Xeon)."]}}